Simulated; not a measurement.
{"formula": "Co3Cr(PO4)4", "space_group": "Pm", "property": "Bader charges", "method": {"name": "r²SCAN+U (U = 2.3 eV on Co and 1 eV on Cr), with Bader's analysis of the density", "program": "our DFT code", "known_error": "In our tests on over 100 crystals, our DFT code's and VASP's mean charges of an element differed by 0.01 e in the median, and by about 0.3 e at most, in perchlorates, where our DFT code's match a calculation with all the electrons."}, "notes": ["Sites are numbered by element in the order of the structure's list, and are given only where an element's atoms differ by 0.05 e or more.", "A Bader charge is not an oxidation state: in a salt it's usually smaller, and in an alloy it also counts how the atoms share the space.", "Our own script averages the atoms' charges, and gives any maximum of the density on a bond between two like atoms of a non-metal or metalloid to those atoms.", "The remaining notes are on the crystal's structure and ground state.", "In our tests on oxides, the gap in r²SCAN with a U missed measured ones by 0.5 eV on average, and was about as often too wide as too narrow.", "r²SCAN+U can choose the wrong magnetic order, or give one to a crystal that really has none."], "values": {"mean_charges_e": {"Co": 1.84, "Cr": 1.98, "P": 3.87, "O": -1.44}, "charges_of_unlike_sites_e": {"O1": -1.41, "O2": -1.41, "O3": -1.4, "O4": -1.43, "O5": -1.47, "O6": -1.42, "O7": -1.48, "O8": -1.41, "O9": -1.45, "O10": -1.44, "O11": -1.45, "O12": -1.45}, "mean_basin_volumes_Å3": {"Co": 7.9, "Cr": 8.0, "P": 2.7, "O": 13.9}}, "structure": {"cell": {"a": 4.772, "b": 5.754, "c": 9.63, "beta": 91.12}, "sites": [["Co", "1a", 0, 0, 0], ["Co", "1a", 0.3963, 0, 0.4996], ["Co", "1b", 0.4963, 0.5, 0.9629], ["Cr", "1b", 0.8921, 0.5, 0.461], ["P", "1a", 0.5558, 0, 0.8234], ["P", "1a", 0.8377, 0, 0.3204], ["P", "1b", 0.0683, 0.5, 0.1411], ["P", "1b", 0.3292, 0.5, 0.6405], ["O", "1a", 0.1531, 0, 0.3491], ["O", "1a", 0.2425, 0, 0.8511], ["O", "1a", 0.5938, 0, 0.6658], ["O", "1a", 0.7885, 0, 0.1639], ["O", "1b", 0.1203, 0.5, 0.2966], ["O", "1b", 0.2815, 0.5, 0.7967], ["O", "1b", 0.6395, 0.5, 0.6147], ["O", "1b", 0.7526, 0.5, 0.1104], ["O", "2c", 0.2162, 0.2912, 0.0697], ["O", "2c", 0.1696, 0.294, 0.5674], ["O", "2c", 0.7107, 0.2086, 0.8919], ["O", "2c", 0.6906, 0.2096, 0.3918]], "relaxed_in": "r²SCAN+U (U = 2.3 eV on Co and 1 eV on Cr)", "starting_structure": "a calculated one from the Materials Project"}, "ground_state": {"method": "r²SCAN+U", "program": "our DFT code", "energy_above_hull_meV_per_atom": 46, "magnetic_order": "ferrimagnetic", "kind_of_order_is_decided_in_this_method": false}, "run_times": {"this_property": ["Our DFT code, r²SCAN+U single point with Bader charges (24 atoms, 168 k-points, spin-polarised): 2.4 min on 16 vCPUs (AMD EPYC)."]}}